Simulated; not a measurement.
{"formula": "Hf4Ni3Cu", "space_group": "Pmm2", "property": "Bader charges", "method": {"name": "r²SCAN, with Bader's analysis of the density", "program": "our DFT code", "known_error": "In our tests on over 100 crystals, our DFT code's and VASP's mean charges of an element differed by 0.01 e in the median, and by about 0.3 e at most, in perchlorates, where our DFT code's match a calculation with all the electrons."}, "notes": ["A Bader charge is not an oxidation state: in a salt it's usually smaller, and in an alloy it also counts how the atoms share the space.", "Our own script averages the atoms' charges, and gives any maximum of the density on a bond between two like atoms of a non-metal or metalloid to those atoms.", "Electrons between the atoms, as in an electride, count as an atom's unless the density has a maximum there.", "The values leave out spin–orbit coupling."], "values": {"mean_charges_e": {"Hf": 1.48, "Ni": -1.51, "Cu": -1.38}, "mean_basin_volumes_Å3": {"Hf": 14.5, "Ni": 18.0, "Cu": 17.9}}, "structure": {"cell": {"a": 3.226, "b": 4.08, "c": 9.868}, "sites": [["Hf", "1a", 0, 0, 0], ["Hf", "1b", 0, 0.5, 0.2875], ["Hf", "1c", 0.5, 0, 0.5038], ["Hf", "1d", 0.5, 0.5, 0.7776], ["Ni", "1a", 0, 0, 0.7255], ["Ni", "1b", 0, 0.5, 0.5585], ["Ni", "1c", 0.5, 0, 0.223], ["Cu", "1d", 0.5, 0.5, 0.0633]], "relaxed_in": "r²SCAN", "starting_structure": "a calculated one from the Alexandria database"}, "ground_state": {"method": "r²SCAN", "program": "our DFT code", "energy_above_hull_meV_per_atom": 19, "magnetic_order": "none"}, "run_times": {"this_property": ["Our DFT code, r²SCAN single point with Bader charges (8 atoms, 672 k-points): 1.8 min on 4 vCPUs (AMD EPYC)."]}}